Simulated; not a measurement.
{"formula": "HfTiIrCu", "space_group": "F-43m", "property": "Mössbauer parameters", "of": {"nucleus": "193Ir"}, "method": {"name": "r²SCAN", "program": "dft", "known_error": "In our tests its isomer shifts missed 7 measured ones by 0.12 mm/s on average, of a range of 2.5, but none was in an alloy."}, "notes": ["The parameters are for atoms at rest. They are calculated with harder PAW data than usual. Velocities are for the γ ray of 73 keV.", "The hyperfine field rests on the calculated magnetic order, leaves out its orbital and dipolar parts, which can be as large, and isn't given as a value. It has hardly been tested at this nucleus, and may be several times off.", "The isomer shift is against Ir metal, from the density at the nucleus by a straight line that is fitted to the measured shifts of 7 sites. So few sites make the known error itself unsure, and five of them are complex ions, which we calculated in salts of our own choice.", "The values leave out spin–orbit coupling."], "caution": "The crystal's structure or ground state is in some doubt; see the notes after the results.", "values": {"sites": {"Ir": {"isomer_shift_mm_per_s": 2.21, "quadrupole_splitting_mm_per_s": 0, "contact_hyperfine_field_T": null}}}, "structure": {"cell": {"a": 6.341}, "sites": [["Hf", "4a", 0, 0, 0], ["Ti", "4b", 0.5, 0.5, 0.5], ["Ir", "4c", 0.25, 0.25, 0.25], ["Cu", "4d", 0.75, 0.75, 0.75]], "relaxed_in": "r²SCAN", "starting_structure": "a calculated one from the Alexandria database"}, "ground_state": {"method": "r²SCAN", "program": "dft", "energy_above_hull_meV_per_atom": 94, "magnetic_order": "ferromagnetic", "kind_of_order_is_decided_in_this_method": false}, "notes_on_the_results": {"notes": ["At Ir the calculation gives a contact hyperfine field of −4.8 T, counted as positive along the crystal's net spin moment.", "By Löwdin's projections, Ir's d orbitals hold 7.97 electrons. These counts move charge from anions to cations, so they compare only between sites with like neighbours, and to about 0.03 electron.", "The remaining notes are on the crystal's structure and ground state.", "The magnetic order is undecided, since the lowest states are too close to rank with confidence. DFT often gives a metal weak moments that the real one lacks, so this one's may not be real."]}, "run_times": {"this_property": ["r²SCAN single point with electric field gradients (4 atoms, 25×25×25 k-mesh, spin-polarised, 800 eV cutoff): 1.9 min on 16 vCPUs (AMD EPYC).", "r²SCAN single point with electric field gradients (4 atoms, 18×18×18 k-mesh, spin-polarised, 800 eV cutoff): 3.5 min on 4 vCPUs (AMD EPYC).", "r²SCAN single point (4 atoms, 15×15×15 k-mesh, spin-polarised): 86 s on 4 vCPUs (AMD EPYC).", "Together these used 49 vCPU-minutes."]}}